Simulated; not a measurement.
{"formula": "Ag4Te3", "space_group": "Fd-3m", "property": "electric field gradients and quadrupole couplings", "method": {"name": "r²SCAN+rVV10", "program": "dft", "known_error": "In our tests on 74 crystals, 83 quadrupole couplings of various elements lay typically 10% from the measured ones, and within 25% four times in five, though small ones can be far off."}, "notes": ["The gradients are for atoms at rest. Vzz is the tensor's principal value of largest size. A site's number counts its element's sites in the structure's order.", "Spin–orbit coupling is left out, which can move the gradients at and beside Te. In our tests it moved some heavy elements' by next to nothing, and Bi's in Bi₂Se₃ by over half."], "structure": {"origin_choice": 2, "cell": {"a": 11.627}, "sites": [["Ag", "32e", 0.2579, 0.2579, 0.2579], ["Te", "8a", 0.125, 0.125, 0.125], ["Te", "16d", 0.5, 0.5, 0.5]], "relaxed_in": "r²SCAN+rVV10", "starting_structure": "a calculated one from the Alexandria database"}, "values": {"sites": {"Ag": {"Vzz_1e21_V_per_m2": -6.64, "asymmetry": 0.0, "Vzz_axis": "along ⟨111⟩ (towards a neighbouring Te)"}, "Te1": {"Vzz_1e21_V_per_m2": 0.0}, "Te2": {"Vzz_1e21_V_per_m2": 33.7, "asymmetry": 0.0}}}, "ground_state": {"method": "r²SCAN+rVV10", "program": "dft", "energy_above_hull_meV_per_atom": 133, "magnetic_order": "none"}, "notes_on_the_results": {"notes": ["Among the atoms of Ag, Vzz lies along 4 different directions.", "By Löwdin's projections, Ag's d orbitals hold 9.84 electrons, and dxy + dx²−y² − (dxz + dyz)/2 − dz² is +0.04, with z along the axis of Vzz. These counts move charge from anions to cations, so they compare only between sites with like neighbours, and to about 0.03 electron. A positive imbalance makes Vzz more positive, but uneven p orbitals, which aren't counted, often outweigh it.", "At Te2, a coarser mesh of k-points may change the gradient by up to a quarter, or by 0.04 × 10²¹ V/m² where it is small."]}, "run_times": {"this_property": ["r²SCAN+rVV10 single point with electric field gradients (14 atoms, 8×8×8 k-mesh): 16 s on 16 vCPUs (Intel Xeon).", "r²SCAN+rVV10 single point with electric field gradients (14 atoms, 6×6×6 k-mesh): 27 s on 4 vCPUs (Intel Xeon).", "r²SCAN+rVV10 single point (14 atoms, 6×6×6 k-mesh): 35 s on 4 vCPUs (Intel Xeon).", "Together these used 8.4 vCPU-minutes."]}}